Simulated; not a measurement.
{"formula": "Ca2SnGeN4", "space_group": "Pmn2_1", "property": "Mössbauer parameters", "of": {"nucleus": "119Sn"}, "method": {"name": "r²SCAN", "program": "dft", "known_error": "In our tests its isomer shifts missed 27 measured ones by 0.12 mm/s on average, and its splittings were typically a quarter off, and too large for tin(II)."}, "notes": ["The parameters are for atoms at rest. Velocities are for the γ ray of 23.87 keV. The splitting has the sign of eQVzz, for the excited level's tabulated quadrupole moment Q of −132 mb (Stone, IAEA, INDC(NDS)-0833, 2021).", "The isomer shift is against CaSnO₃ or SnO₂, from the density at the nucleus by a straight line that is fitted to the measured shifts of 27 sites. How well it ranks similar crystals hasn't been tested.", "Spin–orbit coupling is left out, which can move the gradients at and beside Sn. In our tests it moved some heavy elements' by next to nothing, and Bi's in Bi₂Se₃ by over half.", "The remaining notes are on the crystal's structure and ground state.", "The gap in r²SCAN is typically 20 to 30% too narrow, by our tests."], "structure": {"cell": {"a": 6.753, "b": 6.608, "c": 5.441}, "sites": [["Ca", "4b", 0.2484, 0.1703, 0], ["Sn", "2a", 0, 0.3564, 0.4799], ["Ge", "2a", 0, 0.6546, 0.9745], ["N", "2a", 0, 0.3951, 0.1025], ["N", "2a", 0, 0.6341, 0.6358], ["N", "4b", 0.234, 0.8088, 0.053]], "relaxed_in": "r²SCAN", "starting_structure": "a calculated one from the Alexandria database"}, "values": {"sites": {"Sn": {"isomer_shift_mm_per_s": 0.95, "quadrupole_splitting_mm_per_s": 0.56, "Vzz_1e21_V_per_m2": -6.61, "asymmetry": 0.41, "Vzz_axis": "at 24° to its shortest bond (to N)"}}}, "ground_state": {"method": "r²SCAN", "program": "dft", "energy_above_hull_meV_per_atom": 96, "magnetic_order": "none"}, "notes_on_the_results": {"notes": ["By Löwdin's projections, Sn's valence shell holds 0.97 s and 1.76 p electrons, of which the p orbital along the axis of Vzz holds 0.60 electrons, and the two across it 0.58 each on average. These counts move charge from anions to cations, so they compare only between sites with like neighbours, and to about 0.03 electron. In our tests an imbalance of under 0.2 electron followed the gradient poorly. In a few test crystals an s electron was worth about +3.6 mm/s of shift, and a p electron −0.4."]}, "run_times": {"this_property": ["r²SCAN single point with electric field gradients (16 atoms, 160 k-points): 25 s on 4 vCPUs (AMD EPYC).", "r²SCAN single point (16 atoms, 160 k-points): 41 s on 4 vCPUs (AMD EPYC).", "Together these used 4.4 vCPU-minutes."]}}